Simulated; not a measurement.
{"formula": "Ta6W5Cr", "space_group": "Immm", "property": "plasma frequency and Fermi velocity", "method": {"name": "r²SCAN", "program": "The DFT code and BoltzTraP2 26.3.1", "known_error": "In our tests on 28 metals, its plasma frequencies missed the measured ones by 13% in the median and were mostly too high, most of all in the magnets Fe and FeSn, at 1.7 and 2.6 times the measured."}, "notes": ["BoltzTraP2 interpolated the bands from 8004 irreducible k-points. The sums over the Fermi surface are at 300 K, without spin–orbit coupling, averaged over magnetic domains. The plasma frequency is Drude's, unscreened. All electrons are taken to have one mean free path λ, which isn't calculated. Correlations that make electrons heavier are left out.", "These are the figures of the magnetic order that is given, and can change much with that order.", "The remaining notes are on the crystal's structure and ground state.", "r²SCAN puts the magnetic metals Cr, Fe and Co too low in energy beside many of their compounds, so one that has been made can seem unstable, most of all where that element is among its competing phases.", "r²SCAN can give a metal moments that are too large, or that the real one lacks, and can choose the wrong order."], "values": {"plasma_frequency_eV": 4.71, "rms_fermi_velocity_1e5_m_per_s": 5.0, "resistivity_times_mean_free_path_1e-16_ohm_m2": 12.0, "lowest_plasma_frequency_eV": 4.37, "highest_plasma_frequency_eV": 5.03, "resistivity_times_mean_free_path_along_best_axis_1e-16_ohm_m2": 10.8, "resistivity_times_mean_free_path_along_worst_axis_1e-16_ohm_m2": 13.7}, "structure": {"cell": {"a": 4.546, "b": 6.427, "c": 13.668}, "sites": [["Ta", "4g", 0, 0.2487, 0], ["Ta", "8l", 0, 0.2506, 0.333], ["W", "2b", 0, 0.5, 0.5], ["W", "4i", 0, 0, 0.1669], ["W", "4j", 0.5, 0, 0.3362], ["Cr", "2c", 0.5, 0.5, 0]], "relaxed_in": "r²SCAN", "starting_structure": "a calculated one from the Alexandria database"}, "ground_state": {"method": "r²SCAN", "program": "dft", "energy_above_hull_meV_per_atom": 31, "magnetic_order": "antiferromagnetic"}, "notes_on_the_results": {"notes": ["The plasma frequency is 5.03 eV along c, 4.72 along a and 4.37 along b, with a root mean square of 4.71. On their own k-mesh, these sums have 0.57 states per eV and atom at the Fermi level.", "The resistivity times λ is 10.8 × 10⁻¹⁶ Ω m² along c, 11.8 along a and 13.7 along b, with a harmonic mean of 12.0."]}, "run_times": {"this_property": ["r²SCAN single point with band energies, 54 runs (24 atoms, 288 k-points, spin-polarised): from 87 s (bands at 160 k-points) to 5.7 min (bands at 307 k-points) on 16 vCPUs, summing to 2.5 h.", "BoltzTraP2, band interpolation and Boltzmann transport, 5 runs (24 atoms): from 4 s (30 bands, 58 irreducible k-points) to 51 s (32 bands, 2,999 irreducible k-points) on 4 vCPUs (Intel Xeon), summing to 79 s.", "BoltzTraP2, band interpolation and Boltzmann transport (24 atoms, 32 bands, 8,004 irreducible k-points): 3.2 min on 32 vCPUs (Intel Xeon).", "Together these used 42 vCPU-hours."]}}